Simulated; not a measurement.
{"formula": "NH6AsO4", "space_group": "I-42d", "property": "the elastic constants, and the bulk, shear and Young's moduli", "method": {"name": "small strains, starting from the crystal as relaxed in BEEF-vdW", "program": "VASP 6.6.1", "run_in": "BEEF-vdW", "as_run": ["VASP strained the relaxed crystal, in BEEF-vdW."], "in_general": "The cell is strained slightly along each independent direction, its atoms are relaxed, and the elastic constants are read from the stresses, in the ground state's own method and magnetic order. The moduli are Hill's means for a dense polycrystal at 0 K. They say how a perfect crystal gives at first, and nothing of when it yields or breaks. Our DFT code, VASP or ABINIT gives the forces and stresses, and our own scripts fit the constants to them. Outside our DFT code they also relax the atoms, and they correct VASP's stress for its cutoff.", "caveats": ["In the real crystal, the H of each of the shortest hydrogen bonds lies in one of two places at random. Here it lies midway between them."]}, "notes": ["VASP strained the relaxed crystal, in BEEF-vdW."], "caution": "Some of these results are doubtful; see the notes after them.", "values": {"bulk_modulus_in_GPa": null, "shear_modulus_in_GPa": null, "Young's_modulus_in_GPa": null}, "structure": {"cell": {"a": 7.666, "c": 8.135}, "sites": [["N", "4a", 0, 0, 0], ["H", "8d", 0.3477, 0.25, 0.125], ["H", "16e", 0.0196, 0.609, 0.3216], ["As", "4b", 0, 0, 0.5], ["O", "16e", 0.0924, 0.6596, 0.8683]], "relaxed_in": "BEEF-vdW", "starting_structure": "a calculated one from the Materials Project"}, "notes_on_the_results": {"notes": ["Stiffness: a strain of about 1% moves atoms by up to 0.32 Å, and that cell ends about 16 meV per atom below the relaxed crystal. So the crystal is unstable, or only a small barrier keeps it from a lower structure, and there are no reliable elastic constants. Atoms of the site H1 move furthest, one of them roughly along b, under the strain ε₃ = +1%, ε₆ = −1.5% (x along a and y in the plane of a and b).", "A linear fit to the stresses all the same gives, in GPa, C₁₁ = 66.2, C₁₂ = 17.7, C₁₃ = 22.7, C₃₃ = 25.2, C₄₄ = 7.0, C₆₆ = −8.2 (atoms relaxed under strains of about 1%, x along a and y in the plane of a and b). By those the crystal would be mechanically unstable. These numbers may be far off, and don't count as results.", "That fit includes the lower structure's stress, so its numbers aren't this crystal's."]}, "run_times": {"this_calculation": ["The learned potential PET-OMat, finite-difference Hessian to precondition DFT's relaxation, 4 runs (24 atoms): 12 to 14 s each on 4 vCPUs (Intel Xeon), summing to 53 s.", "VASP, BEEF-vdW relaxation in a fixed cell for the elastic constants, 4 runs (24 atoms, 72 k-points): from 4.8 min (12 steps) to 15 min (14 steps) on 32 vCPUs (AMD EPYC), summing to 35 min.", "Together these used 19 vCPU-hours."]}}